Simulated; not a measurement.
{"formula": "Hf6CoTe2", "space_group": "P-62m", "property": "magnetic ground state among collinear orders", "method": {"name": "r²SCAN", "program": "dft", "known_error": "On metals of V to Ni other than oxides and halides in our tests, it told rightly whether a magnet has a net moment or is an antiferromagnet in 82 of 96, made strong magnets' net moments 14% too large on average, and gave moments to 13 of 22 that have no magnetic order. Its competing phases and elements may have used any of our builds. Put on one zero, their energies agreed within 0.13 meV per atom in nine of ten, but about one magnetic run in fifty ended in another state."}, "notes": ["The moments are spins alone, and a site's is that within a sphere whose radius is about 0.4 of its atom's shortest bond.", "The values leave out spin–orbit coupling.", "Plain r²SCAN's moments in the antiferromagnetic metals that we tested were about right where the measured ones are large, but 1 to 2 μB too high where those are about 2 μB or less. Plain r²SCAN also gives moments, small or large, to many metals that have no magnetic order."], "caution": "Some of these results are doubtful; see the notes after them.", "structure": {"cell": {"a": 7.68, "c": 3.576}, "sites": [["Hf", "3f", 0.4014, 0, 0], ["Hf", "3g", 0.7626, 0, 0.5], ["Co", "1a", 0, 0, 0], ["Te", "2d", "1/3", "2/3", 0.5]], "relaxed_in": "r²SCAN", "starting_structure": "a calculated one from the Alexandria database"}, "values": {"magnetic_order": "antiferromagnetic", "kind_of_order_is_decided_in_this_method": false, "net_moment_μB_per_formula_unit": 0.0, "site_moments_μB": {"Co": [0.26, -0.26]}, "list_of_orders": [{"order": "the ground state's order (spins opposed in all of the Co–Co pairs at 3.58 Å and 2/3 at 7.68 Å)", "energy_meV_per_magnetic_atom": -4.7}, {"order": "spins opposed in all of the Co–Co pairs at 3.58 Å and none at 7.68 Å (0.4 μB on Co)", "energy_meV_per_magnetic_atom": -3.5}, {"order": "no moments", "energy_meV_per_magnetic_atom": 0}]}, "ground_state": {"method": "r²SCAN", "program": "dft", "energy_above_hull_meV_per_atom": 6}, "notes_on_the_results": {"notes": ["By their coarse meshes of k-points, the list's energies can be several meV off.", "The magnetic order is undecided, since the lowest states are too close to rank with confidence. The values are for one of them. Spins are opposed in all of the Co–Co pairs at 3.58 Å. The spins form alternating (101) layers, 3.1 Å apart. DFT often gives a metal weak moments that the real one lacks, so this one's may not be real.", "This is the lowest state found from five collinear starts. The list's distances and energies, per Co, are from rougher runs with fewer k-points, on the structure relaxed from parallel spins. With the full k-points, and relaxed only where that promised a gain, this state lies 0.4 meV per Co below the state without moments. Relaxing this order promised next to no gain, so its structure is the one to which the parallel start relaxed."]}}